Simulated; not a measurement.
{"reaction": "[Al(H₂O)₆]³⁺ + H₂PO₂⁻ ⇌ [Al(H₂PO₂)(H₂O)₅]²⁺ + H₂O", "what": "Binding of H₂PO₂⁻, to give Al(III) with 1 × hypophosphite, at a net charge of +2", "ligand": {"name": "hypophosphite", "as_a_neutral_molecule": "H₃PO₂", "SMILES_without_its_movable_protons,_and_with_its_donors_numbered": "[O-:1][PH2]=[O:2]"}, "about": "An equilibrium in water at 25 °C and infinite dilution, of the sort that decides what wet etches, cleans and polishes dissolve and keep in solution. A complex here has one central atom, and is given in its lowest form found, with whatever number of bound waters that has. Ions and ligands are crossed to fill series, so many of these species would really precipitate, polymerise or react further, or form too slowly to be seen, and none of that is considered.", "series": ["Binding of H₂PO₂⁻, to give M(III) with 1 × hypophosphite, at a net charge of +2", "Binding of L, with a charge of −1, to give Al(III) with 1 × L, at a net charge of +2", "Binding of H₂PO₂⁻, to give Al(III) with n × hypophosphite, at a net charge of +3 − n"], "method": {"solvent": "There are two models of the water, both inside a continuum. The fuller one gives each solute 12 explicit outer waters, beyond any that are bound to its centre. The other has no outer waters. The continuum has no hydrogen bonds, and hydrates small or highly charged ions too weakly, so without outer waters a reaction that neutralises charge is often too favourable by many powers of ten.", "structures": "The learned potential OrbMol-v2, with a cheap continuum and corrections from DFT, searched the number of bound waters, the donors, the protons' places, the shape and the conformation. The lowest forms were then relaxed in B3LYP-D4 by PySCF, in C-PCM water with SMD's radii, with def2-SVP on H to F, def2-TZVP on heavier atoms (less the main groups' f functions), and diffuse functions on N, chalcogens and halogens. They were ranked by their free energy in ωB97M-V, the main method, less 8 kJ/mol for each bound water, which is our estimate of its gain from outer waters. The lowest was given outer waters, as were any close second and any likely form with one or two more bound waters, which may last only among outer ones. The lowest of those was then taken, by that method and the potential's vibrations, or by DFT's own where those were in doubt. It's used in every method. The model with no outer waters uses the form from which that cluster was begun, which needn't be its own lowest. Except under its clusters, a species is described below as it is with no outer waters.", "outer_waters": "The learned potential searched about 250 arrangements of the outer waters on that form, and B3LYP-D4 relaxed the whole of the likeliest cluster in which the solute keeps its protons and ligands. Its vibrations are from one-sided differences of DFT's forces, less the potential's estimate of their anharmonic error. A solute X has the chemical potential of X(H₂O)₁₂, less that of (H₂O)₁₂ at a twelfth of the liquid's concentration. One minimum so stands for the liquid's many arrangements. Bound waters may come off as it relaxes, which leaves more than 12 outer ones, and those further ones are subtracted at water's own chemical potential. The solute's conformation isn't searched again among the waters, so it may keep an inner hydrogen bond that they would really open. A free ligand, or an ion with only water's ligands, usually has the mean of two or three independent searches. Any CCSD(T) value with outer waters is ωB97M-V's, plus what CCSD(T) changes in the reaction without them, in which each proton is for this counted as H₃O⁺ less H₂O. There is none if a species has another form among the waters.", "free_energies": "All methods share the terms for nuclear motion: a rigid rotor with B3LYP-D4's unscaled harmonic vibrations, from differences of its forces, with Grimme's free-rotor entropy for modes under about 100 cm⁻¹. Small imaginary wavenumbers, which waters' nearly free turns often give, count as real. The terms include the spin's multiplicity and the symmetry number, which for a complex and its clusters is that of its donors on the nearest ideal polyhedron, halved if it's chiral and its ligand isn't. A linear complex has the whole molecule's, if that is larger. Other forms, conformers and orbital degeneracy aren't counted. Solutes are at 1 mol/L, and water is the pure liquid.", "energies": "Final energies are single points by PySCF, in the def2-TZVPD basis with density fitting, in SMD's continuum of water at 25 °C, with SMD18's radii for Br and I and at least 2 Å for each metal. Elements past Kr have def2's scalar-relativistic core potentials, and there is no other relativity, no spin–orbit coupling and no counterpoise correction. The second continuum is C-PCM, with 1.2 times the van der Waals radii (1.32 Å for H, and at least 2.4 Å for metals) and no surface tensions. The values in a vacuum are on the same structures. There most ions with two or more negative charges don't bind their last electrons, which only the basis holds in. CCSD(T) is a composite estimate of its basis limit in a vacuum, with ωB97M-V's solvation energy added: Hartree–Fock in quadruple zeta, MP2's correlation extrapolated from triple and quadruple zeta (both by PySCF), and Psi4's DLPNO-CCSD(T) less its local MP2 in triple zeta, with its normal cut-offs, but for a tight one on pairs and looser ones on triples. The bases are jun-cc-pV(n+d)Z for H, B to F and Al to Cl, cc-pwCVnZ for the d block, and aug-cc-pwCVnZ less its highest diffuse shell for the heavier p block, with core potentials from Cu on. The d block's outer cores and the heavier p block's d shells are correlated, and other cores are frozen. On 14 small reactions of ours, the local approximation was 0.014 eV (0.6% of their mean size) from canonical CCSD(T) on average, and at most 0.04 eV (3%), and bound every complex a little too weakly.", "water": "With outer waters, a water molecule's chemical potential is the step from (H₂O)₁₂ to (H₂O)₁₃, by the means of about 16 searches of each. Without them, it's that of one molecule in the continuum, at 55.34 mol/L.", "properties": "Charges, spins and Wiberg's bond orders are of ωB97M-V's orbitals in SMD, in intrinsic atomic orbitals that are built on the free atoms' Hartree–Fock orbitals. The frontier levels are that calculation's too, where the lowest empty one is often a diffuse state, and the dipole is about the centre of mass.", "tests": "Of 464 species that were searched again with twice the starts, 13 came out over 14 kJ/mol lower with outer waters, which is 2.5 powers of ten in a constant, and 13 as much higher. The largest fall was 25 kJ/mol. Of 925 searches of outer waters on ions that had several, 1 ended over 25 kJ/mol above their middle one, or the lower of two. Such a stray is left out, but wouldn't be noticed in a complex with a ligand, which nearly always has only one. In 189 reactions with no outer waters, ωB97M-V/def2-QZVPPD was 2.9 kJ/mol from the main method on average (4.2% of their free energies' mean size). In 189 reactions with no outer waters, ωB97M-V by Psi4 was 0.9 kJ/mol from the main method on average (1.3% of their free energies' mean size).", "runs": "The runs below include those on rival forms, whose warnings needn't apply to the forms that are used."}, "results": [{"model": "with 12 outer waters", "equation": "[Al(H₂O)₆]³⁺ + H₂PO₂⁻ ⇌ [Al(H₂PO₂)(H₂O)₅]²⁺ + H₂O", "known_error": "Against 553 binding constants that were measured, or follow from measured constants, ωB97M-V's values with 12 outer waters were 2.5 powers of ten off on average (50% of their mean size), with a mean error of +1.8. The other methods' average misses were: PBE0-D3(BJ) 3.3, r²SCAN-D4 2.9, CCSD(T) 2.5 (on 131). Between like-charged cases that differ only in the ion or the ligand, the 2741 changes were off by 67% of their measured mean size, and 92% of the 1754 of a power of ten or more had the right sign. Within one oxidation state, the 2708 changes were off by 67% of their measured mean size, and 92% of the 1736 of a power of ten or more had the right sign. The check of ωB97M-V, whose marks were 2 powers of ten, 50% and 85%, was missed. For the 270 with a ligand that we class, like this one, as binding by one donor, the mean error was +0.3, with a standard deviation of 1.9. For the 51 with this case's charges, the mean error was +0.3, with a standard deviation of 2.1. For the 10 with this ion, the mean error was +3.8, with a standard deviation of 4.7. Too few have this ligand to give an error for those.", "scatter": "Independent searches of one solute's outer waters scatter by about 6 kJ/mol, which here is a standard deviation of about 1.3 in the value.", "log₁₀ K of binding": {"ωB97M-V": 3.8, "PBE0-D3(BJ)": 4.5, "r²SCAN-D4": 3.8, "CCSD(T)": 4.2}, "agreement": "The 4 methods agree in sign, and span 0.7, or 18% of ωB97M-V's value. They share the structures and the model of the water, whose errors aren't in that spread."}, {"model": "with no outer waters", "equation": "[Al(H₂O)₆]³⁺ + H₂PO₂⁻ ⇌ [Al(H₂PO₂)(H₂O)₅]²⁺ + H₂O", "known_error": "Against 553 binding constants that were measured, or follow from measured constants, ωB97M-V's values with no outer waters were 9.3 powers of ten off on average (185% of their mean size), with a mean error of +9.3. The other methods' average misses were: PBE0-D3(BJ) 10.0, r²SCAN-D4 10.1, LC-ωPBE-D3(BJ) 10.4, CCSD(T) 9.1 (on 188). Between like-charged cases that differ only in the ion or the ligand, the 2741 changes were off by 121% of their measured mean size, and 93% of the 1754 of a power of ten or more had the right sign. Within one oxidation state, the 2708 changes were off by 120% of their measured mean size, and 93% of the 1736 of a power of ten or more had the right sign. The check of ωB97M-V, whose marks were 2 powers of ten, 50% and 85%, was missed. For the 270 with a ligand that we class, like this one, as binding by one donor, the mean error was +6.9, with a standard deviation of 5.1. For the 51 with this case's charges, the mean error was +10.5, with a standard deviation of 5.4. For the 10 with this ion, the mean error was +20.4, with a standard deviation of 11.9. Too few have this ligand to give an error for those.", "log₁₀ K of binding": {"ωB97M-V": 13.4, "PBE0-D3(BJ)": 13.9, "r²SCAN-D4": 13.5, "LC-ωPBE-D3(BJ)": 14.0, "CCSD(T)": 13.9}, "agreement": "The 5 methods agree in sign, and span 0.6, or 4% of ωB97M-V's value. They share the structures and the model of the water, whose errors aren't in that spread.", "in_another_continuum": {"ωB97M-V in C-PCM": 21.3}}], "free_energy's_parts_kJ_per_mol": {"ωB97M-V energy in a vacuum": -1351.4, "ωB97M-V SMD solvation": 1265.3, "B3LYP-D4 nuclear motion, with spin and symmetry": 9.4, "total with no outer waters": -76.7, "ωB97M-V change to the model with outer waters": 55.0, "total with 12 outer waters": -21.7}, "species": [{"species": "[Al(H₂O)₆]³⁺", "spin": "singlet", "coordination_number": 6, "shape": "octahedral", "bonds_to_the_centre": [{"donor": "H₂O", "B3LYP-D4_lengths_Å": [1.901, 1.901, 1.902, 1.902, 1.902, 1.903], "ωB97M-V_bond_orders": [0.38, 0.38, 0.38, 0.38, 0.37, 0.38]}], "ωB97M-V_charges_e": {"Al": 1.6, "H₂O, on average": 0.23}, "most_positive_proton": {"on": "O", "ωB97M-V_charge_e": 0.462, "B3LYP-D4_bond_length_Å": 0.973}, "ωB97M-V_levels_eV": {"highest filled": -13.354, "lowest empty": 0.156}, "ωB97M-V_dipole_D": 2.11, "ωB97M-V_SMD_solvation_energy_kJ_per_mol": -1971.8, "CCSD_T1_diagnostic": 0.008, "B3LYP-D4_zero_point_energy_kJ_per_mol": 400.5, "B3LYP-D4_symmetric_stretch_of_the_bonds_to_the_centre_cm⁻¹": 475, "symmetry_number": 24, "searched": {"relaxations by the learned potential": 264, "constitutions ranked by DFT": 7, "forms that DFT began to relax": 2}, "its_clusters_with_outer_waters": [{"hydrogen_bonds_given_to_the_outer_waters": 12, "hydrogen_bonds_taken_from_them": 1, "ωB97M-V_charge_on_them_e": 1.05, "B3LYP-D4_bonds_to_the_centre_Å": {"H₂O": [1.897, 1.899, 1.904, 1.906, 1.91, 1.936]}, "ωB97M-V_chemical_potential_less_that_with_no_outer_waters_kJ_per_mol": -100.9}, {"hydrogen_bonds_given_to_the_outer_waters": 12, "hydrogen_bonds_taken_from_them": 1, "ωB97M-V_charge_on_them_e": 1.06, "B3LYP-D4_bonds_to_the_centre_Å": {"H₂O": [1.897, 1.903, 1.908, 1.912, 1.913, 1.917]}, "ωB97M-V_chemical_potential_less_that_with_no_outer_waters_kJ_per_mol": -102.1}, {"hydrogen_bonds_given_to_the_outer_waters": 12, "hydrogen_bonds_taken_from_them": 1, "ωB97M-V_charge_on_them_e": 1.04, "B3LYP-D4_bonds_to_the_centre_Å": {"H₂O": [1.903, 1.906, 1.907, 1.907, 1.916, 1.925]}, "ωB97M-V_chemical_potential_less_that_with_no_outer_waters_kJ_per_mol": -100.4}]}, {"species": "H₂PO₂⁻", "spin": "singlet", "ωB97M-V_most_negative_donor's_charge_e": -1.17, "ωB97M-V_levels_eV": {"highest filled": -9.719, "lowest empty": 1.41}, "ωB97M-V_dipole_D": 4.06, "ωB97M-V_SMD_solvation_energy_kJ_per_mol": -283.7, "CCSD_T1_diagnostic": 0.017, "B3LYP-D4_zero_point_energy_kJ_per_mol": 67.7, "symmetry_number": 2, "searched": {"relaxations by the learned potential": 132, "constitutions ranked by DFT": 1, "forms that DFT began to relax": 1}, "its_clusters_with_outer_waters": [{"hydrogen_bonds_given_to_the_outer_waters": 0, "hydrogen_bonds_taken_from_them": 6, "ωB97M-V_charge_on_them_e": -0.4, "ωB97M-V_chemical_potential_less_that_with_no_outer_waters_kJ_per_mol": -8.1}, {"hydrogen_bonds_given_to_the_outer_waters": 0, "hydrogen_bonds_taken_from_them": 6, "ωB97M-V_charge_on_them_e": -0.4, "ωB97M-V_chemical_potential_less_that_with_no_outer_waters_kJ_per_mol": -12.8}, {"hydrogen_bonds_given_to_the_outer_waters": 0, "hydrogen_bonds_taken_from_them": 6, "ωB97M-V_charge_on_them_e": -0.41, "ωB97M-V_chemical_potential_less_that_with_no_outer_waters_kJ_per_mol": -16.1}]}, {"species": "[Al(H₂PO₂)(H₂O)₅]²⁺", "spin": "singlet", "coordination_number": 6, "shape": "octahedral", "opposite_each_other": ["H₂O and H₂O", "H₂O and H₂O", "H₂O and O of H₂PO₂"], "bonds_to_the_centre": [{"donor": "O of H₂PO₂", "B3LYP-D4_lengths_Å": [1.821], "ωB97M-V_bond_orders": [0.49]}, {"donor": "H₂O", "B3LYP-D4_lengths_Å": [1.903, 1.91, 1.929, 1.937, 1.944], "ωB97M-V_bond_orders": [0.39, 0.37, 0.35, 0.35, 0.35]}], "ωB97M-V_charges_e": {"Al": 1.53, "H₂PO₂": -0.56, "H₂O, on average": 0.21}, "most_positive_proton": {"on": "O", "ωB97M-V_charge_e": 0.458, "B3LYP-D4_bond_length_Å": 0.972}, "ωB97M-V_levels_eV": {"highest filled": -10.837, "lowest empty": 0.333}, "ωB97M-V_dipole_D": 14.34, "ωB97M-V_SMD_solvation_energy_kJ_per_mol": -959.3, "CCSD_T1_diagnostic": 0.0106, "B3LYP-D4_zero_point_energy_kJ_per_mol": 407.9, "symmetry_number": 4, "searched": {"relaxations by the learned potential": 176, "constitutions ranked by DFT": 11, "forms that DFT began to relax": 6}, "B3LYP-D4_harmonic_wavenumbers_cm⁻¹": "16 47 64 103 130 146 160 187 208 215 223 231 237 254 263 277 288 321 326 345 360 403 416 453 479 508 538 545 689 697 702 714 736 801 894 944 1026 1098 1118 1174 1580 1583 1592 1594 1596 2471 2477 3043 3726 3730 3732 3736 3783 3795 3800 3807 3807", "B3LYP-D4_atoms_Å": "Al 0.000 0.000 0.000; O 2.244 2.511 0.875; P 2.792 1.104 0.852; O 1.788 0.049 0.339; H 3.210 0.694 2.128; H 3.930 1.000 0.036; O -1.887 -0.155 -0.369; O 0.224 0.023 -1.924; O 0.080 -1.908 -0.049; O -0.135 1.898 -0.012; O -0.518 -0.051 1.873; H 0.679 2.366 0.350; H -2.247 0.107 -1.233; H -2.545 0.070 0.310; H 0.668 -0.728 -2.352; H 0.565 0.832 -2.342; H -0.711 -2.468 0.028; H 0.832 -2.385 0.342; H -0.937 2.355 0.291; H -0.309 -0.846 2.394; H -0.314 0.717 2.434", "its_clusters_with_outer_waters": [{"hydrogen_bonds_given_to_the_outer_waters": 9, "hydrogen_bonds_taken_from_them": 2, "ωB97M-V_charge_on_them_e": 0.68, "B3LYP-D4_bonds_to_the_centre_Å": {"O of H₂PO₂": [1.876], "H₂O": [1.889, 1.902, 1.911, 1.916, 1.947]}, "ωB97M-V_chemical_potential_less_that_with_no_outer_waters_kJ_per_mol": -67.6}], "the_first_cluster's_B3LYP-D4_atoms_Å": "Al 0.000 0.000 0.000; O 2.106 2.944 0.061; P 2.719 1.564 -0.113; O 1.806 0.408 0.304; H 3.896 1.444 0.639; H 3.099 1.383 -1.453; O -1.852 -0.390 -0.187; O 0.180 0.181 -1.871; O 0.426 -1.858 -0.192; O -0.469 1.888 0.086; O -0.200 -0.217 1.888; H 0.304 2.493 0.141; H -2.271 -0.607 -1.063; H -2.547 -0.133 0.485; H 0.710 -0.453 -2.432; H 0.086 1.039 -2.376; H -0.039 -2.331 -0.933; H 0.357 -2.444 0.618; H -1.128 2.191 0.772; H -0.920 -0.771 2.262; H -0.050 0.554 2.505; O 1.018 4.418 -1.969; H 1.446 3.938 -1.218; H 0.391 5.030 -1.554; O -2.800 -1.010 -2.591; H -3.723 -1.300 -2.652; H -2.746 -0.154 -3.098; O -0.808 -2.911 -2.349; H -1.159 -3.813 -2.391; H -1.568 -2.305 -2.523; O -2.104 2.582 2.078; H -1.416 2.438 2.773; H -2.426 3.489 2.187; O -2.619 1.367 -3.866; H -1.774 1.821 -3.640; H -3.318 1.971 -3.574; O 0.078 1.872 3.502; H 0.183 1.713 4.452; H 0.757 2.558 3.248; O 0.209 -3.365 1.983; H -0.013 -4.291 1.798; H -0.577 -2.996 2.439; O -3.552 0.275 1.726; H -3.204 -0.346 2.392; H -3.146 1.144 1.954; O 1.369 -1.614 -3.414; H 0.685 -2.278 -3.169; H 2.201 -1.962 -3.059; O -0.093 2.373 -3.314; H 0.433 2.304 -4.126; H 0.263 3.171 -2.833; O -2.040 -1.939 3.036; H -2.759 -2.508 2.715; H -2.097 -1.976 4.005; O 1.835 3.719 2.669; H 1.459 4.612 2.701; H 1.942 3.516 1.707"}], "run_times": ["a search by a learned potential (OrbMol-v2, with a cheap continuum), with single points by B3LYP-D4 in C-PCM water in PySCF, 3 runs (3 to 22 atoms): 18 to 154 s each on 8 vCPUs (AMD EPYC, Intel Xeon).", "relaxation of the likeliest forms by B3LYP-D4 in C-PCM water, in PySCF, 2 runs (19 to 21 atoms): 181 to 483 s each on 8 vCPUs (AMD EPYC).", "a search by a learned potential (OrbMol-v2, with a cheap continuum), with single points and forces by B3LYP-D4 in C-PCM water in PySCF, 2 runs (21 to 22 atoms): 209 to 315 s each on 8 vCPUs (AMD EPYC, Intel Xeon).", "relaxation of the likeliest forms by B3LYP-D4 in C-PCM water, in PySCF, 2 runs (3 to 5 atoms): 17 to 26 s each on 4 vCPUs (AMD EPYC).", "vibrations by B3LYP-D4 in C-PCM water, in PySCF, 2 runs (3 to 5 atoms): 5 to 21 s each on 4 vCPUs (AMD EPYC).", "def2-TZVPD single points in PySCF, in four functionals in SMD water, and in ωB97M-V also in C-PCM and a vacuum, 8 runs (3 to 21 atoms): 11 to 590 s each on 4 vCPUs (AMD EPYC).", "vibrations by B3LYP-D4 in C-PCM water, in PySCF, 2 runs (19 to 21 atoms): 289 to 397 s each on 16 vCPUs (AMD EPYC).", "a search of outer waters by a learned potential (OrbMol-v2, with a cheap continuum), 7 runs (41 to 57 atoms): 505 to 1,244 s each on 32 vCPUs (AMD EPYC).", "relaxation with outer waters by B3LYP-D4 in C-PCM water, in PySCF, 7 runs (41 to 57 atoms): 329 to 1,426 s each on 16 vCPUs (AMD EPYC).", "vibrations with outer waters by B3LYP-D4 in C-PCM water, in PySCF, 12 runs (41 to 57 atoms): 1,113 to 2,334 s each on 32 vCPUs (AMD EPYC).", "def2-TZVPD single points in PySCF, in three functionals in SMD water, 3 runs (55 atoms): 827 to 2,255 s each on 16 vCPUs (AMD EPYC).", "def2-TZVPD single points in PySCF, in three functionals in SMD water, 3 runs (41 atoms): 666 to 893 s each on 8 vCPUs (AMD EPYC, Intel Xeon).", "def2-TZVPD single points in PySCF, in three functionals in SMD water (57 atoms): 685 s on 32 vCPUs (AMD EPYC)."]}